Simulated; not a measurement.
{"formula": "NaYbP2S6", "space_group": "P-1", "property": "the band gap in the modified Becke–Johnson potential, a semilocal stand-in for a hybrid", "method": {"name": "the mBJ potential, starting from the crystal as relaxed in r²SCAN", "program": "VASP 6.6.1", "in_general": "Tran and Blaha's potential (2009) is made for gaps. It is self-consistent on the ground state's structure and magnetic order, without spin–orbit coupling. In our tests against measured gaps, it erred by 0.2 eV without bias for 29 common s–p semiconductors, where r²SCAN was 0.55 too low. mBJ averaged 0.7 too low for wide-gap insulators, 0.4 for empty d shells and 1.3 for copper(I). Open d shells can be far off. VASP gives the potential and its levels, and our own scripts find the band edges.", "caveats": ["The ground state's runs didn't search the filling of the open d or f shell, so a state of lower energy, perhaps with a gap, may have been missed."]}, "values": {"band_gap_in_mBJ_in_eV": null, "excess_of_the_least_direct_gap_over_the_band_gap_in_mBJ_in_eV": null}, "structure": {"cell": {"a": 6.935, "b": 7.127, "c": 9.165, "alpha": 86.99, "beta": 87.95, "gamma": 88.47}, "sites": [["Na", "2i", 0.0333, 0.1053, 0.2174], ["Yb", "2i", 0.4785, 0.6182, 0.2474], ["P", "2i", 0.1501, 0.5366, 0.5281], ["P", "2i", 0.4343, 0.8907, 0.9355], ["S", "2i", 0.1497, 0.533, 0.7482], ["S", "2i", 0.2062, 0.7958, 0.0605], ["S", "2i", 0.2012, 0.7886, 0.427], ["S", "2i", 0.33, 0.3355, 0.4476], ["S", "2i", 0.3572, 0.3161, 0.0636], ["S", "2i", 0.3686, 0.0192, 0.7426]], "relaxed_in": "r²SCAN", "starting_structure": "a measured one from the Crystallography Open Database"}, "notes_on_the_results": {"notes": ["Band gap in mBJ, by VASP, on the structure and in the magnetic order that r²SCAN gave: not settled, since the electrons did not reach self-consistency. VASP's last run ended with a residual of 1.92e+03 in the density, where under 0.02 is needed."]}, "run_times": {"this_calculation": ["VASP, mBJ ground state and band-edge search, including its r²SCAN start, with its SCF unconverged (20 atoms, 60 k-points, spin-polarised): 5.4 h on 16 vCPUs (AMD EPYC)."]}}